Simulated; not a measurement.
{"formula": "MgFeTi4O10", "space_group": "Amm2", "property": "electronic permittivity and Born charges", "method": {"name": "HSE06 perturbation theory, with the ions held, on the structure from r²SCAN+U (U = 2.5 eV on Fe and 1.4 eV on Ti), in its magnetic order and averaged over that order's domains", "program": "dft", "known_error": "In our tests of HSE06 on 15 magnetic insulators, beside four in which it gave no value or didn't finish, the electronic permittivity was typically 6% from the measured one, and no crystal's mean error was much over 10%, except in two compounds of Eu, whose values were 20 and 51% too high."}, "notes": ["The indices and the reflectance, at normal incidence, hold well below the gap and above the vibrations, and the polarisability is by Clausius and Mossotti's relation. A single permittivity is a mean over directions, and the single index and the reflectance follow from the mean electronic permittivity. The principal indices are listed lowest first, and the birefringence is their spread.", "Tensors have x along a and y in the plane of a and b, and a Born tensor is that of the atom at its site's listed position, with a row for each direction of the field. An element's sites are numbered in the structure's order.", "The structure's stability wasn't tested in HSE06.", "The remaining notes are on the crystal's structure and ground state.", "In our tests on oxides, the gap in r²SCAN with a U missed measured ones by 0.5 eV on average, and was about as often too wide as too narrow.", "r²SCAN+U can choose the wrong magnetic order, or give one to a crystal that really has none."], "caution": "Some of these results are doubtful; see the notes after them.", "structure": {"cell": {"a": 10.076, "b": 3.738, "c": 9.78}, "sites": [["Mg", "2a", 0, 0, 0], ["Fe", "2b", 0.5, 0, 0.3873], ["Ti", "4c", 0.1814, 0, 0.3276], ["Ti", "4c", 0.3149, 0, 0.0607], ["O", "2a", 0, 0, 0.4122], ["O", "2b", 0.5, 0, 0.9891], ["O", "4c", 0.1363, 0, 0.1487], ["O", "4c", 0.1868, 0, 0.8817], ["O", "4c", 0.3074, 0, 0.5085], ["O", "4c", 0.3605, 0, 0.241]], "relaxed_in": "r²SCAN+U (U = 2.5 eV on Fe and 1.4 eV on Ti)", "starting_structure": "a calculated one from the Materials Project"}, "values": {"electronic_permittivity": 4.67, "refractive_index": 2.16, "principal_refractive_indices": [2.124, 2.157, 2.204], "birefringence": 0.081, "reflectance_below_the_gap": 0.135, "electronic_polarisability_Å3_per_formula_unit": 24.2, "electronic_permittivity_tensor": [[4.51, 0, 0], [0, 4.65, 0], [0, 0, 4.86]], "born_charges_e": [{"site": "Mg", "mean": 2.32, "tensor": [[2.74, 0, 0], [0, 1.82, 0], [0, 0, 2.41]]}, {"site": "Fe", "mean": 2.15, "tensor": [[2.5, 0, 0], [0, 1.73, 0], [0, 0, 2.21]]}, {"site": "Ti1", "mean": 5.32, "tensor": [[5.01, 0, -1.12], [0, 5.64, 0], [-0.36, 0, 5.29]]}, {"site": "Ti2", "mean": 5.32, "tensor": [[4.45, 0, -0.68], [0, 5.78, 0], [-0.57, 0, 5.73]]}, {"site": "O1", "mean": -2.74, "tensor": [[-4.69, 0, 0], [0, -1.85, 0], [0, 0, -1.69]]}, {"site": "O2", "mean": -2.5, "tensor": [[-3.53, 0, 0], [0, -2.22, 0], [0, 0, -1.76]]}, {"site": "O3", "mean": -2.31, "tensor": [[-2.32, 0, 0.31], [0, -0.99, 0], [0.25, 0, -3.61]]}, {"site": "O4", "mean": -2.83, "tensor": [[-1.68, 0, -0.27], [0, -4.65, 0], [-0.46, 0, -2.14]]}, {"site": "O5", "mean": -2.81, "tensor": [[-1.58, 0, -0.26], [0, -4.62, 0], [-0.24, 0, -2.22]]}, {"site": "O6", "mean": -2.31, "tensor": [[-2.38, 0, 0.05], [0, -0.9, 0], [0.1, 0, -3.63]]}]}, "ground_state": {"method": "r²SCAN+U", "program": "dft", "energy_above_hull_meV_per_atom": 1, "magnetic_order": "antiferromagnetic"}, "notes_on_the_results": {"notes": ["Where the gap without exact exchange is narrow or closed, as it is here, HSE06's electronic permittivity can be far off."]}, "run_times": {"this_property": ["HSE06 single point (32 atoms, 36 k-points, spin-polarised): 18 min on 16 vCPUs (AMD EPYC).", "HSE06 DFPT permittivity and Born charges with their ground state (32 atoms, 36 k-points, further k-points of its own for the field's response, spin-polarised): 30 min on 32 vCPUs (Intel Xeon).", "Together these used 20 vCPU-hours."]}}